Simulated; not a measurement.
{"material": "Ti₂Ga₃ on SiGe(001)", "family": "metallic compounds on silicon and germanium", "design": {"semiconductor": "SiGe", "face": "(001)", "contact": "Ti2Ga3"}, "name": "Ti₂Ga₃ on SiGe(001)", "semiconductor": "SiGe", "semiconductor_face": "(001)", "contact": "Ti2Ga3", "contact_structure": "relaxed from COD 1522704", "contact_space_group": "P4/m", "spin": "none, so any magnetic order is left out", "terminating_element": null, "segregated_element": null, "method": "Periodic cells of alternating semiconductor and contact, each with two interfaces and its own orientation of the contact, which takes the strain. The learned potential PET-MAD chose each cell's endings and arrangement. Our DFT code then relaxed all but the semiconductor's middle in r²SCAN (PAW, 480 eV). A barrier joins r²SCAN's Fermi level to the bulk's HSE06 band edges through the electrostatic potential in that middle, with spin–orbit coupling in the valence edge. It and the interface energy are means of the cell's two interfaces. The interface energy is against the bulk semiconductor and the strained contact, whose strain energy is the learned potential's, at the chemical potentials given, which are in the middle of any range that is left free, and against the pure element for any added atoms. That with no reservoir has each cell at the potentials that favour it least, of those that the two crystals allow. A relaxation has settled once its forces are under 0.12 eV/Å and the next step promises under 0.03 eV, or once they are under 0.35 eV/Å and two steps have gained under 0.03 eV.", "check_against_measurements": {"summary": "This method failed its comparison with measurements on such contacts. Against published barriers of 12 compound contacts on Si and Ge, half of them sputtered nitrides and most with one reading, it was 0.30 eV off (root mean square). The difference between two contacts was 0.36 eV off, which is worse than the 0.26 eV of predicting none, and had the right sign in only 7 of 18 pairs that differ by 0.2 eV or more. Three of the nitrides, including the worst miss, had an amorphous layer at the interface, which the calculation lacks, but it fails without them too. SiGe and interface energies are unchecked. So these values are this method's, and aren't known to be a real contact's.", "properties": {}}, "notes": ["every interface is clean and at 0 K; the search lets the outer 3 to 4 Å of each crystal mix, which for a reactive metal can take up most or all of the contact, as that may be only 11 Å thick", "the search is short and can miss the lowest arrangement, and the barriers have no image lowering or band bending", "the k-mesh is shifted to leave out the zone's centre, so states at a band's very edge aren't sampled; a negative barrier means that the Fermi level lies in the band, and its size is rough", "VASP supplied the band edges' small steps from the k-mesh to the true extrema, and the spin–orbit shift", "SiGe is an ordered crystal, which stands for the alloy with equal parts"], "electron_barrier_eV": 0.46, "hole_barrier_eV": 0.58, "hse06_band_gap_eV": 1.03, "interface_energy_J_per_m2": 0.81, "interface_energy_with_no_reservoir_J_per_m2": 1.48, "values_are": "means over the cells", "cells_without_a_result": 0, "barrier_standard_error_eV": 0.1, "barrier_standard_error_is": "from these cells' scatter", "chemical_potentials_against_the_elements_eV": {"Si": 0.01, "Ge": 0.01, "Ti": -0.65, "Ga": -0.43}, "cells": [{"contact_face": "(001)", "contact_strains_percent": [-0.7, -0.7], "area_angstrom2": 76.9, "formula": "Ga38Ge44Si43Ti35", "electron_barrier_eV": 0.56, "hole_barrier_eV": 0.48, "interface_energy_J_per_m2": 0.77, "rough_electron_barriers_at_the_semiconductors_upper_and_lower_faces_from_the_field_in_its_middle_eV": [0.61, 0.51], "depth_of_the_deepest_atom_whose_bonding_differs_from_the_bulks_angstrom": 4.2, "k_mesh": [4, 4, 1], "largest_force_eV_per_angstrom": 0.069, "relaxation_settled": true, "thickest_mixed_layer_angstrom": 0.6, "contact_atoms": 73, "contact_atoms_over_3.6_angstrom_from_the_semiconductors": 50, "structure_from_the_learned_potential": {"lattice_angstrom": [[3.921, 7.841, 0.0], [-7.841, 3.921, 0.0], [2.174, -0.649, 37.971]], "species": ["Ga", "Ga", "Ga", "Ga", "Ga", "Ga", "Ga", "Ga", "Ga", "Ga", "Ti", "Ti", "Ti", "Ti", "Ti", "Ti", "Ti", "Ga", "Ti", "Ga", "Si", "Si", "Ge", "Si", "Ge", "Ge", "Si", "Si", "Ge", "Ti", "Ge", "Ge", "Ge", "Ge", "Ge", "Si", "Si", "Si", "Si", "Si", "Ge", "Ge", "Ge", "Ge", "Ge", "Si", "Si", "Si", "Si", "Si", "Ge", "Ge", "Ge", "Ge", "Ge", "Si", "Si", "Si", "Si", "Si", "Ge", "Ge", "Ge", "Ge", "Ge", "Si", "Si", "Si", "Si", "Si", "Ge", "Ge", "Ge", "Ge", "Ge", "Si", "Si", "Si", "Si", "Si", "Ge", "Ge", "Ge", "Ge", "Ge", "Si", "Si", "Si", "Si", "Si", "Ge", "Ge", "Ge", "Ge", "Ge", "Si", "Si", "Si", "Si", "Si", "Ti", "Ti", "Ge", "Ge", "Ge", "Ge", "Si", "Si", "Si", "Ge", "Ti", "Ti", "Ga", "Ti", "Ga", "Ti", "Ti", "Ti", "Ti", "Ti", "Ga", "Ga", "Ga", "Ga", "Ga", "Ga", "Ga", "Ga", "Ga", "Ga", "Ti", "Ti", "Ti", "Ti", "Ti", "Ti", "Ti", "Ti", "Ga", "Ga", "Ga", "Ga", "Ga", "Ga", "Ga", "Ga", "Ga", "Ga", "Ga", "Ga", "Ti", "Ti", "Ti", "Ti", "Ti", "Ti", "Ti", "Ti", "Ga", "Ga"], "cartesian_positions_angstrom": [[-1.39, 4.195, -16.49], [1.81, 6.467, -16.478], [1.355, 3.868, -16.47], [-1.688, 1.469, -16.464], [-1.088, 6.908, -16.442], [-3.66, 7.365, -16.435], [-4.132, 4.488, -16.424], [-6.924, 4.912, -16.428], [-3.322, 10.059, -16.422], [-0.67, 9.741, -16.414], [0.193, 5.503, -14.533], [-0.065, 2.697, -14.52], [-2.918, 2.872, -14.478], [-2.742, 5.712, -14.451], [3.17, 7.692, -14.461], [-4.9, 8.731, -14.436], [-2.005, 8.484, -14.329], [0.625, 8.142, -14.345], [-5.722, 3.56, -14.279], [-5.334, 6.157, -14.218], [-7.166, 5.051, -12.688], [1.755, 6.543, -12.669], [-1.345, 4.058, -12.595], [-0.51, 9.788, -12.586], [-3.461, 10.018, -12.572], [-0.983, 6.701, -12.552], [-3.678, 7.33, -12.534], [-3.924, 4.398, -12.501], [1.353, 3.955, -12.291], [-1.838, 1.568, -12.136], [-3.926, 5.886, -10.526], [0.112, 1.079, -10.302], [-0.121, 6.677, -10.247], [-0.074, 9.168, -10.248], [-3.825, 10.356, -10.189], [-1.917, 1.886, -9.15], [-5.85, 5.836, -9.084], [1.921, 5.951, -9.119], [-2.04, 5.934, -9.026], [-1.928, 9.802, -8.867], [-1.926, 3.901, -7.742], [1.907, 3.935, -7.745], [1.963, 7.837, -7.61], [-5.765, 3.962, -7.561], [-2.059, 7.819, -7.535], [-0.021, 7.84, -6.236], [-3.826, 3.916, -6.229], [-4.024, 7.848, -6.231], [0.034, 0.006, -6.248], [-0.006, 3.918, -6.285], [-3.921, 1.96, -4.852], [-3.921, 5.881, -4.852], [-3.921, 9.802, -4.852], [0.0, 1.96, -4.852], [0.0, 5.881, -4.852], [1.96, 5.881, -3.465], [-1.96, 1.96, -3.465], [-1.96, 5.881, -3.465], [-1.96, 9.802, -3.465], [-5.881, 5.881, -3.465], [1.96, 7.841, -2.079], [-1.96, 3.921, -2.079], [-1.96, 7.841, -2.079], [-5.881, 3.921, -2.079], [1.96, 3.921, -2.079], [-3.921, 7.841, -0.693], [0.0, 0.0, -0.693], [0.0, 3.921, -0.693], [0.0, 7.841, -0.693], [-3.921, 3.921, -0.693], [-3.921, 9.802, 0.693], [0.0, 1.96, 0.693], [0.0, 5.881, 0.693], [-3.921, 1.96, 0.693], [-3.921, 5.881, 0.693], [-1.96, 5.881, 2.079], [-1.96, 9.802, 2.079], [-5.881, 5.881, 2.079], [1.96, 5.881, 2.079], [-1.96, 1.96, 2.079], [-1.96, 7.841, 3.465], [-5.881, 3.921, 3.465], [1.96, 3.921, 3.465], [1.96, 7.841, 3.465], [-1.96, 3.921, 3.465], [0.0, 3.921, 4.852], [0.0, 7.841, 4.852], [-3.921, 3.921, 4.852], [-3.921, 7.841, 4.852], [0.0, 0.0, 4.852], [-0.024, 5.879, 6.21], [-3.88, 1.972, 6.202], [-3.873, 5.893, 6.255], [-3.938, 9.798, 6.295], [0.091, 1.939, 6.267], [-1.856, 10.086, 7.609], [1.826, 5.403, 7.593], [-1.921, 5.752, 7.677], [-1.93, 2.022, 7.588], [-5.734, 5.934, 7.753], [0.977, 3.628, 9.26], [-3.984, 9.883, 9.224], [-4.966, 4.054, 9.248], [-1.86, 3.82, 9.255], [-4.365, 7.346, 9.757], [0.339, 0.79, 9.634], [1.623, 8.864, 9.639], [1.172, 6.268, 9.741], [-1.432, 6.766, 9.697], [-1.359, 9.256, 9.768], [-5.747, 5.886, 11.522], [-3.535, 2.931, 11.32], [-3.141, 5.487, 11.422], [-0.52, 5.085, 11.448], [2.812, 7.406, 11.546], [-0.777, 2.236, 11.502], [-2.482, 10.93, 11.547], [0.179, 7.912, 11.53], [-2.728, 8.056, 11.633], [2.311, 4.87, 11.629], [-4.76, 4.253, 13.488], [0.763, 3.532, 13.532], [-1.936, 3.856, 13.49], [0.482, 0.83, 13.542], [-1.475, 6.669, 13.529], [-4.362, 7.104, 13.558], [1.522, 9.142, 13.517], [-1.148, 9.422, 13.542], [-3.873, 9.72, 13.566], [1.085, 6.25, 13.559], [0.164, 7.885, 15.52], [-5.728, 5.911, 15.528], [-2.7, 8.072, 15.52], [-0.76, 2.202, 15.514], [-3.56, 2.913, 15.538], [2.314, 4.863, 15.529], [-2.498, 10.947, 15.53], [-0.556, 5.06, 15.532], [-3.139, 5.486, 15.528], [2.751, 7.455, 15.544], [1.528, 9.105, 17.528], [-4.358, 7.148, 17.527], [-1.169, 9.411, 17.526], [0.784, 3.532, 17.531], [-4.785, 4.28, 17.53], [1.092, 6.233, 17.53], [-3.874, 9.722, 17.527], [-1.913, 3.838, 17.53], [-1.476, 6.714, 17.526], [0.477, 0.84, 17.53], [0.161, 7.882, 19.532], [-5.717, 5.918, 19.534], [-2.692, 8.079, 19.521], [-0.761, 2.197, 19.542], [-3.558, 2.904, 19.522], [2.32, 4.875, 19.534], [-2.496, 10.945, 19.525], [-0.559, 5.066, 19.535], [-3.133, 5.49, 19.538], [2.749, 7.456, 19.531]]}, "structure_relaxed_in_r2scan": {"lattice_angstrom": [[3.921, 7.841, 0.0], [-7.841, 3.921, 0.0], [2.179, -0.641, 37.965]], "species": ["Ga", "Ga", "Ga", "Ga", "Ga", "Ga", "Ga", "Ga", "Ga", "Ga", "Ti", "Ti", "Ti", "Ti", "Ti", "Ti", "Ti", "Ga", "Ti", "Ga", "Si", "Si", "Ge", "Si", "Ge", "Ge", "Si", "Si", "Ge", "Ti", "Ge", "Ge", "Ge", "Ge", "Ge", "Si", "Si", "Si", "Si", "Si", "Ge", "Ge", "Ge", "Ge", "Ge", "Si", "Si", "Si", "Si", "Si", "Ge", "Ge", "Ge", "Ge", "Ge", "Si", "Si", "Si", "Si", "Si", "Ge", "Ge", "Ge", "Ge", "Ge", "Si", "Si", "Si", "Si", "Si", "Ge", "Ge", "Ge", "Ge", "Ge", "Si", "Si", "Si", "Si", "Si", "Ge", "Ge", "Ge", "Ge", "Ge", "Si", "Si", "Si", "Si", "Si", "Ge", "Ge", "Ge", "Ge", "Ge", "Si", "Si", "Si", "Si", "Si", "Ti", "Ti", "Ge", "Ge", "Ge", "Ge", "Si", "Si", "Si", "Ge", "Ti", "Ti", "Ga", "Ti", "Ga", "Ti", "Ti", "Ti", "Ti", "Ti", "Ga", "Ga", "Ga", "Ga", "Ga", "Ga", "Ga", "Ga", "Ga", "Ga", "Ti", "Ti", "Ti", "Ti", "Ti", "Ti", "Ti", "Ti", "Ga", "Ga", "Ga", "Ga", "Ga", "Ga", "Ga", "Ga", "Ga", "Ga", "Ga", "Ga", "Ti", "Ti", "Ti", "Ti", "Ti", "Ti", "Ti", "Ti", "Ga", "Ga"], "cartesian_positions_angstrom": [[-1.396, 4.19, -16.461], [1.831, 6.46, -16.449], [1.33, 3.878, -16.46], [-1.684, 1.484, -16.457], [-1.102, 6.884, -16.422], [-3.654, 7.376, -16.423], [-4.103, 4.461, -16.422], [-6.938, 4.882, -16.439], [-3.327, 10.053, -16.387], [-0.674, 9.745, -16.406], [0.184, 5.506, -14.512], [-0.051, 2.676, -14.518], [-2.917, 2.825, -14.448], [-2.769, 5.697, -14.441], [3.177, 7.729, -14.431], [-4.906, 8.724, -14.417], [-1.973, 8.473, -14.326], [0.62, 8.114, -14.401], [-5.702, 3.599, -14.291], [-5.332, 6.161, -14.403], [-7.117, 5.066, -12.645], [1.739, 6.561, -12.626], [-1.357, 4.042, -12.564], [-0.521, 9.796, -12.562], [-3.416, 10.024, -12.588], [-1.035, 6.691, -12.524], [-3.721, 7.285, -12.54], [-3.953, 4.431, -12.473], [1.363, 3.928, -12.294], [-1.844, 1.478, -12.134], [-3.923, 5.895, -10.507], [0.131, 1.096, -10.278], [-0.101, 6.69, -10.237], [-0.074, 9.185, -10.232], [-3.839, 10.364, -10.194], [-1.911, 1.877, -9.118], [-5.843, 5.842, -9.052], [1.918, 5.947, -9.097], [-2.017, 5.931, -9.015], [-1.939, 9.803, -8.861], [-1.925, 3.899, -7.733], [1.908, 3.94, -7.723], [1.967, 7.829, -7.59], [-5.774, 3.956, -7.552], [-2.054, 7.82, -7.535], [-0.024, 7.841, -6.229], [-3.83, 3.913, -6.226], [-4.013, 7.849, -6.226], [0.035, 0.004, -6.235], [-0.008, 3.918, -6.274], [-3.921, 1.96, -4.852], [-3.921, 5.881, -4.852], [-3.921, 9.802, -4.852], [0.0, 1.96, -4.852], [0.0, 5.881, -4.852], [1.96, 5.881, -3.465], [-1.96, 1.96, -3.465], [-1.96, 5.881, -3.465], [-1.96, 9.802, -3.465], [-5.881, 5.881, -3.465], [1.96, 7.841, -2.079], [-1.96, 3.921, -2.079], [-1.96, 7.841, -2.079], [-5.881, 3.921, -2.079], [1.96, 3.921, -2.079], [-3.921, 7.841, -0.693], [0.0, 0.0, -0.693], [0.0, 3.921, -0.693], [0.0, 7.841, -0.693], [-3.921, 3.921, -0.693], [-3.921, 9.802, 0.693], [0.0, 1.96, 0.693], [0.0, 5.881, 0.693], [-3.921, 1.96, 0.693], [-3.921, 5.881, 0.693], [-1.96, 5.881, 2.079], [-1.96, 9.802, 2.079], [-5.881, 5.881, 2.079], [1.96, 5.881, 2.079], [-1.96, 1.96, 2.079], [-1.96, 7.841, 3.465], [-5.881, 3.921, 3.465], [1.96, 3.921, 3.465], [1.96, 7.841, 3.465], [-1.96, 3.921, 3.465], [0.0, 3.921, 4.852], [0.0, 7.841, 4.852], [-3.921, 3.921, 4.852], [-3.921, 7.841, 4.852], [0.0, 0.0, 4.852], [-0.031, 5.882, 6.222], [-3.878, 1.976, 6.21], [-3.853, 5.893, 6.239], [-3.957, 9.788, 6.317], [0.06, 1.939, 6.235], [-1.848, 10.105, 7.62], [1.81, 5.298, 7.583], [-1.924, 5.751, 7.706], [-1.927, 2.012, 7.605], [-5.77, 6.048, 7.616], [1.085, 3.586, 9.309], [-3.983, 9.977, 9.225], [-4.878, 4.133, 9.211], [-1.809, 3.804, 9.266], [-4.264, 7.392, 9.753], [0.422, 0.802, 9.678], [1.838, 8.607, 9.549], [1.245, 6.212, 9.739], [-1.512, 6.806, 9.734], [-1.331, 9.333, 9.797], [-5.693, 5.897, 11.524], [-3.535, 2.968, 11.33], [-3.106, 5.504, 11.491], [-0.493, 5.079, 11.41], [2.812, 7.394, 11.706], [-0.791, 2.178, 11.526], [-2.493, 10.946, 11.585], [0.222, 7.919, 11.48], [-2.709, 8.087, 11.68], [2.359, 4.865, 11.676], [-4.761, 4.242, 13.504], [0.772, 3.536, 13.52], [-1.905, 3.857, 13.482], [0.508, 0.863, 13.56], [-1.436, 6.702, 13.538], [-4.358, 7.101, 13.583], [1.495, 9.167, 13.522], [-1.13, 9.426, 13.562], [-3.84, 9.716, 13.598], [1.081, 6.235, 13.564], [0.183, 7.887, 15.54], [-5.702, 5.91, 15.548], [-2.693, 8.069, 15.528], [-0.754, 2.204, 15.52], [-3.542, 2.932, 15.556], [2.318, 4.872, 15.537], [-2.497, 10.962, 15.543], [-0.552, 5.072, 15.546], [-3.122, 5.496, 15.552], [2.759, 7.459, 15.554], [1.523, 9.116, 17.537], [-4.363, 7.162, 17.541], [-1.167, 9.416, 17.536], [0.792, 3.534, 17.546], [-4.784, 4.269, 17.54], [1.092, 6.224, 17.542], [-3.859, 9.713, 17.538], [-1.886, 3.833, 17.54], [-1.463, 6.73, 17.539], [0.491, 0.855, 17.534], [0.18, 7.878, 19.543], [-5.7, 5.914, 19.546], [-2.689, 8.077, 19.539], [-0.754, 2.191, 19.536], [-3.548, 2.917, 19.521], [2.328, 4.888, 19.555], [-2.5, 10.95, 19.522], [-0.562, 5.073, 19.546], [-3.126, 5.498, 19.516], [2.757, 7.46, 19.519]]}}, {"contact_face": "(001)", "contact_strains_percent": [-0.7, -0.7], "area_angstrom2": 76.9, "formula": "Ga38Ge40Si40Ti35", "electron_barrier_eV": 0.35, "hole_barrier_eV": 0.68, "interface_energy_J_per_m2": 0.86, "depth_of_the_deepest_atom_whose_bonding_differs_from_the_bulks_angstrom": 4.2, "k_mesh": [4, 4, 1], "largest_force_eV_per_angstrom": 0.069, "relaxation_settled": true, "thickest_mixed_layer_angstrom": 0.4, "contact_atoms": 73, "contact_atoms_over_3.6_angstrom_from_the_semiconductors": 50, "structure_from_the_learned_potential": {"lattice_angstrom": [[-7.841, -3.921, 0.0], [3.921, -7.841, 0.0], [1.863, 3.901, 36.747]], "species": ["Ga", "Ga", "Ga", "Ga", "Ga", "Ga", "Ga", "Ga", "Ga", "Ga", "Ti", "Ga", "Ti", "Ti", "Ti", "Ti", "Ti", "Ti", "Ti", "Ga", "Ge", "Ge", "Ge", "Ge", "Ge", "Ti", "Si", "Si", "Si", "Si", "Si", "Ge", "Ge", "Ge", "Ge", "Ge", "Si", "Si", "Si", "Si", "Si", "Ge", "Ge", "Ge", "Ge", "Ge", "Si", "Si", "Si", "Si", "Si", "Ge", "Ge", "Ge", "Ge", "Ge", "Si", "Si", "Si", "Si", "Si", "Ge", "Ge", "Ge", "Ge", "Ge", "Si", "Si", "Si", "Si", "Si", "Ge", "Ge", "Ge", "Ge", "Ge", "Si", "Si", "Si", "Si", "Si", "Ge", "Ge", "Ge", "Ge", "Ge", "Si", "Si", "Si", "Si", "Si", "Ge", "Ge", "Ge", "Ge", "Ge", "Ti", "Ti", "Si", "Si", "Si", "Si", "Si", "Ga", "Ti", "Ga", "Ti", "Ti", "Ti", "Ti", "Ti", "Ti", "Ti", "Ga", "Ga", "Ga", "Ga", "Ga", "Ga", "Ga", "Ga", "Ga", "Ga", "Ti", "Ti", "Ti", "Ti", "Ti", "Ti", "Ti", "Ti", "Ga", "Ga", "Ga", "Ga", "Ga", "Ga", "Ga", "Ga", "Ga", "Ga", "Ga", "Ga", "Ti", "Ti", "Ti", "Ti", "Ti", "Ti", "Ti", "Ti", "Ga", "Ga"], "cartesian_positions_angstrom": [[1.964, -7.716, -14.336], [-0.024, -5.862, -14.316], [-0.129, -9.756, -14.319], [-1.998, -4.031, -14.309], [0.087, -1.974, -14.306], [-3.934, -9.838, -14.276], [-5.913, -3.912, -14.269], [-3.945, -5.813, -14.261], [1.9, -3.878, -14.258], [-1.935, -7.834, -14.248], [-3.885, -3.777, -12.391], [-1.973, -1.95, -12.416], [0.109, -7.887, -12.363], [-0.088, -0.1, -12.355], [-0.138, -3.861, -12.348], [2.019, -5.721, -12.321], [-2.068, -5.987, -12.251], [-2.101, -9.714, -12.228], [-5.779, -5.95, -12.201], [-3.939, -7.823, -11.874], [0.016, -5.893, -10.552], [-0.02, -9.792, -10.475], [-0.019, -1.979, -10.475], [-3.925, -10.108, -10.39], [-3.894, -5.514, -10.4], [1.919, -7.885, -10.304], [-1.912, -5.895, -9.119], [-5.88, -5.826, -9.099], [1.931, -5.768, -9.006], [-1.958, -9.785, -9.06], [-1.962, -2.1, -8.957], [-1.979, -7.83, -7.684], [-5.888, -3.899, -7.664], [-5.85, -7.747, -7.638], [-1.948, -4.022, -7.596], [1.951, -7.851, -7.568], [-0.039, -7.839, -6.251], [0.023, -3.92, -6.244], [-7.823, -3.917, -6.242], [-3.9, -7.837, -6.248], [-3.94, -3.925, -6.251], [0.0, -5.881, -4.852], [0.0, -1.96, -4.852], [-3.921, -9.802, -4.852], [-3.921, -5.881, -4.852], [0.0, -9.802, -4.852], [-1.96, -1.96, -3.465], [1.96, -5.881, -3.465], [-5.881, -5.881, -3.465], [-1.96, -9.802, -3.465], [-1.96, -5.881, -3.465], [1.96, -7.841, -2.079], [-5.881, -7.841, -2.079], [-5.881, -3.921, -2.079], [-1.96, -7.841, -2.079], [-1.96, -3.921, -2.079], [0.0, -3.921, -0.693], [0.0, 0.0, -0.693], [-3.921, -7.841, -0.693], [-3.921, -3.921, -0.693], [0.0, -7.841, -0.693], [0.0, -1.96, 0.693], [-3.921, -9.802, 0.693], [-3.921, -5.881, 0.693], [0.0, -9.802, 0.693], [0.0, -5.881, 0.693], [1.96, -5.881, 2.079], [-5.881, -5.881, 2.079], [-1.96, -9.802, 2.079], [-1.96, -5.881, 2.079], [-1.96, -1.96, 2.079], [-5.881, -7.841, 3.465], [-5.881, -3.921, 3.465], [-1.96, -7.841, 3.465], [-1.96, -3.921, 3.465], [1.96, -7.841, 3.465], [-7.841, -3.921, 4.852], [-3.921, -7.841, 4.852], [-3.921, -3.921, 4.852], [0.0, -7.841, 4.852], [0.0, -3.921, 4.852], [-3.933, -9.799, 6.254], [-3.945, -5.887, 6.231], [0.005, -9.802, 6.249], [0.054, -5.874, 6.241], [-0.009, -1.967, 6.262], [-1.946, -5.866, 7.548], [-1.969, -9.798, 7.615], [-5.887, -5.989, 7.649], [-1.972, -1.965, 7.663], [1.982, -5.786, 7.698], [-5.909, -4.052, 8.955], [-1.92, -7.711, 9.003], [-2.002, -4.061, 9.034], [1.911, -7.692, 9.068], [1.938, -3.906, 9.21], [-2.154, -1.943, 10.374], [-1.877, -9.827, 10.372], [-3.854, -7.621, 10.573], [-0.01, -0.25, 10.579], [-0.095, -3.891, 10.63], [-4.054, -3.971, 10.673], [-0.114, -7.861, 10.795], [-4.092, -9.81, 11.932], [1.941, -4.0, 12.344], [-2.08, -3.932, 12.432], [1.904, -7.685, 12.483], [-0.212, -2.047, 12.46], [-0.245, -5.82, 12.482], [-6.113, -3.831, 12.497], [-3.912, -2.022, 12.492], [-3.966, -5.794, 12.51], [-2.146, -8.019, 12.543], [-6.016, -5.893, 14.427], [1.772, -5.846, 14.436], [-4.07, -7.803, 14.442], [-0.036, -3.936, 14.453], [3.777, -7.892, 14.459], [-2.1, -5.996, 14.474], [-4.109, -3.913, 14.483], [-2.067, -1.877, 14.485], [-2.013, -9.837, 14.491], [-0.107, -7.841, 14.509], [1.978, -3.994, 16.458], [-3.895, -2.036, 16.485], [-0.185, -2.11, 16.459], [-2.153, -8.006, 16.463], [-3.977, -5.753, 16.443], [1.907, -7.693, 16.453], [-6.153, -3.866, 16.456], [-0.272, -5.818, 16.456], [-2.081, -3.93, 16.475], [-4.046, -9.808, 16.465], [-4.138, -3.921, 18.459], [1.742, -5.878, 18.461], [-4.027, -7.748, 18.458], [-2.062, -1.866, 18.463], [-5.999, -5.887, 18.457], [-0.116, -7.846, 18.465], [-0.027, -3.943, 18.457], [-1.986, -9.827, 18.466], [-0.136, -0.102, 18.464], [-2.096, -5.982, 18.458], [1.978, -3.991, 20.454], [-3.891, -2.038, 20.457], [-0.189, -2.127, 20.457], [-2.137, -7.987, 20.462], [-3.968, -5.732, 20.466], [1.906, -7.71, 20.485], [-6.144, -3.865, 20.471], [-0.269, -5.817, 20.462], [-2.077, -3.927, 20.475], [-4.038, -9.808, 20.435]]}, "structure_relaxed_in_r2scan": {"lattice_angstrom": [[-7.841, -3.921, 0.0], [3.921, -7.841, 0.0], [1.858, 3.904, 36.715]], "species": ["Ga", "Ga", "Ga", "Ga", "Ga", "Ga", "Ga", "Ga", "Ga", "Ga", "Ti", "Ga", "Ti", "Ti", "Ti", "Ti", "Ti", "Ti", "Ti", "Ga", "Ge", "Ge", "Ge", "Ge", "Ge", "Ti", "Si", "Si", "Si", "Si", "Si", "Ge", "Ge", "Ge", "Ge", "Ge", "Si", "Si", "Si", "Si", "Si", "Ge", "Ge", "Ge", "Ge", "Ge", "Si", "Si", "Si", "Si", "Si", "Ge", "Ge", "Ge", "Ge", "Ge", "Si", "Si", "Si", "Si", "Si", "Ge", "Ge", "Ge", "Ge", "Ge", "Si", "Si", "Si", "Si", "Si", "Ge", "Ge", "Ge", "Ge", "Ge", "Si", "Si", "Si", "Si", "Si", "Ge", "Ge", "Ge", "Ge", "Ge", "Si", "Si", "Si", "Si", "Si", "Ge", "Ge", "Ge", "Ge", "Ge", "Ti", "Ti", "Si", "Si", "Si", "Si", "Si", "Ga", "Ti", "Ga", "Ti", "Ti", "Ti", "Ti", "Ti", "Ti", "Ti", "Ga", "Ga", "Ga", "Ga", "Ga", "Ga", "Ga", "Ga", "Ga", "Ga", "Ti", "Ti", "Ti", "Ti", "Ti", "Ti", "Ti", "Ti", "Ga", "Ga", "Ga", "Ga", "Ga", "Ga", "Ga", "Ga", "Ga", "Ga", "Ga", "Ga", "Ti", "Ti", "Ti", "Ti", "Ti", "Ti", "Ti", "Ti", "Ga", "Ga"], "cartesian_positions_angstrom": [[1.961, -7.716, -14.346], [-0.026, -5.871, -14.309], [-0.132, -9.77, -14.322], [-1.992, -4.063, -14.306], [0.094, -1.978, -14.302], [-3.922, -9.832, -14.255], [-5.921, -3.921, -14.268], [-3.957, -5.83, -14.235], [1.886, -3.898, -14.254], [-1.913, -7.827, -14.254], [-3.886, -3.772, -12.421], [-1.97, -1.981, -12.458], [0.135, -7.907, -12.392], [-0.097, -0.106, -12.371], [-0.154, -3.861, -12.342], [2.028, -5.706, -12.307], [-2.069, -6.045, -12.231], [-2.116, -9.674, -12.205], [-5.77, -5.982, -12.186], [-3.959, -7.83, -11.733], [0.008, -5.924, -10.562], [-0.018, -9.807, -10.493], [-0.032, -1.995, -10.482], [-3.921, -10.16, -10.381], [-3.884, -5.434, -10.386], [1.916, -7.911, -10.292], [-1.92, -5.912, -9.106], [-5.881, -5.826, -9.101], [1.918, -5.751, -8.999], [-1.952, -9.782, -9.053], [-1.967, -2.108, -8.941], [-1.985, -7.834, -7.671], [-5.884, -3.904, -7.663], [-5.854, -7.736, -7.628], [-1.946, -4.035, -7.589], [1.936, -7.847, -7.57], [-0.042, -7.837, -6.243], [0.023, -3.92, -6.235], [-7.83, -3.914, -6.246], [-3.904, -7.838, -6.239], [-3.938, -3.929, -6.245], [0.0, -5.881, -4.852], [0.0, -1.96, -4.852], [-3.921, -9.802, -4.852], [-3.921, -5.881, -4.852], [0.0, -9.802, -4.852], [-1.96, -1.96, -3.465], [1.96, -5.881, -3.465], [-5.881, -5.881, -3.465], [-1.96, -9.802, -3.465], [-1.96, -5.881, -3.465], [1.96, -7.841, -2.079], [-5.881, -7.841, -2.079], [-5.881, -3.921, -2.079], [-1.96, -7.841, -2.079], [-1.96, -3.921, -2.079], [0.0, -3.921, -0.693], [0.0, 0.0, -0.693], [-3.921, -7.841, -0.693], [-3.921, -3.921, -0.693], [0.0, -7.841, -0.693], [0.0, -1.96, 0.693], [-3.921, -9.802, 0.693], [-3.921, -5.881, 0.693], [0.0, -9.802, 0.693], [0.0, -5.881, 0.693], [1.96, -5.881, 2.079], [-5.881, -5.881, 2.079], [-1.96, -9.802, 2.079], [-1.96, -5.881, 2.079], [-1.96, -1.96, 2.079], [-5.881, -7.841, 3.465], [-5.881, -3.921, 3.465], [-1.96, -7.841, 3.465], [-1.96, -3.921, 3.465], [1.96, -7.841, 3.465], [-7.841, -3.921, 4.852], [-3.921, -7.841, 4.852], [-3.921, -3.921, 4.852], [0.0, -7.841, 4.852], [0.0, -3.921, 4.852], [-3.945, -9.799, 6.242], [-3.949, -5.888, 6.235], [0.019, -9.798, 6.24], [0.057, -5.872, 6.244], [-0.019, -1.963, 6.271], [-1.946, -5.871, 7.543], [-1.969, -9.798, 7.561], [-5.887, -5.98, 7.662], [-1.98, -1.954, 7.676], [1.982, -5.776, 7.71], [-5.909, -4.013, 8.949], [-1.94, -7.755, 8.951], [-1.997, -4.055, 9.044], [1.92, -7.684, 9.104], [1.947, -3.896, 9.242], [-2.129, -1.96, 10.392], [-1.837, -9.814, 10.384], [-3.802, -7.595, 10.556], [0.016, -0.316, 10.572], [-0.098, -3.913, 10.645], [-4.036, -3.956, 10.67], [-0.122, -7.866, 10.794], [-4.086, -9.824, 11.863], [1.959, -4.026, 12.313], [-2.074, -3.956, 12.44], [1.938, -7.668, 12.443], [-0.19, -2.072, 12.462], [-0.252, -5.832, 12.464], [-6.132, -3.811, 12.51], [-3.912, -2.025, 12.49], [-3.952, -5.78, 12.49], [-2.181, -8.045, 12.581], [-6.012, -5.895, 14.417], [1.759, -5.862, 14.415], [-4.098, -7.8, 14.421], [-0.026, -3.935, 14.435], [3.783, -7.904, 14.446], [-2.093, -5.995, 14.453], [-4.11, -3.923, 14.468], [-2.077, -1.873, 14.463], [-1.986, -9.835, 14.5], [-0.108, -7.849, 14.49], [1.982, -4.009, 16.437], [-3.886, -2.047, 16.477], [-0.198, -2.118, 16.437], [-2.168, -8.005, 16.432], [-3.972, -5.75, 16.421], [1.916, -7.691, 16.422], [-6.158, -3.856, 16.431], [-0.274, -5.811, 16.423], [-2.084, -3.933, 16.447], [-4.048, -9.806, 16.458], [-4.154, -3.932, 18.439], [1.729, -5.891, 18.442], [-4.029, -7.738, 18.441], [-2.068, -1.855, 18.44], [-6.002, -5.891, 18.434], [-0.118, -7.846, 18.447], [-0.014, -3.939, 18.432], [-1.977, -9.823, 18.445], [-0.131, -0.116, 18.444], [-2.091, -5.997, 18.433], [1.987, -4.0, 20.426], [-3.889, -2.056, 20.432], [-0.207, -2.13, 20.428], [-2.138, -7.99, 20.445], [-3.961, -5.725, 20.447], [1.906, -7.712, 20.472], [-6.152, -3.868, 20.451], [-0.275, -5.797, 20.438], [-2.082, -3.928, 20.44], [-4.037, -9.812, 20.408]]}}], "notes_on_the_results": {"notes": ["the search could add or remove atoms at the chemical potentials given, as if from a reservoir, and the interface energy includes what that gained; had the two crystals been their only source, with pure elements left over, the same cells would give 1.48 J/m², or less if those elements reacted in turn"]}, "run_times": ["structure search with the learned potential PET-MAD, 3 runs (153 to 205 atoms): 561 to 875 s each on 16 vCPUs (Intel Xeon).", "r²SCAN relaxation in our DFT code, 2 runs (153 to 160 atoms): 187 to 256 s each on 16 vCPUs (AMD EPYC, Intel Xeon).", "r²SCAN single point in our DFT code (160 atoms): 414 s on 60 vCPUs (Intel Xeon).", "r²SCAN single point in our DFT code (153 atoms): 229 s on 16 vCPUs (AMD EPYC)."]}